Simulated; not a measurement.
{"formula": "C10H18N4O2", "space_group": "P2_12_12", "property": "band gap", "method": {"name": "HSE06, without phonons or spin–orbit coupling, but for the values that name the coupling", "program": "dft", "known_error": "In our tests on crystals of molecules or rare-gas atoms, HSE06's gap was 2 to 4.6 eV narrower than our G₀W₀'s and 3.8 narrower than one measured band gap, though 0.3 above one edge of absorption."}, "notes": ["Coordinates of k are in the reciprocal axes of the conventional cell."], "caution": "The crystal's structure or ground state is in some doubt; see the notes after the results.", "structure": {"cell": {"a": 7.049, "b": 9.553, "c": 7.738}, "sites": [["C", "4c", 0.1187, 0.2057, 0.0983], ["C", "4c", 0.12, 0.675, 0.7079], ["C", "4c", 0.189, 0.9255, 0.6291], ["C", "4c", 0.2261, 0.6017, 0.8553], ["C", "4c", 0.2323, 0.2774, 0.372], ["H", "4c", 0.0334, 0.8648, 0.4098], ["H", "4c", -0.0008, 0.1573, 0.0314], ["H", "4c", -0.0159, 0.35, 0.2591], ["H", "4c", -0.0019, 0.7337, 0.7564], ["H", "4c", 0.0682, 0.602, 0.6104], ["H", "4c", 0.1759, 0.2896, 0.0162], ["H", "4c", 0.1361, 0.5768, 0.9654], ["H", "4c", 0.2103, 0.004, 0.1904], ["H", "4c", 0.2047, 0.248, 0.5068], ["O", "4c", 0.2332, 0.015, 0.7358], ["N", "4c", 0.0598, 0.9431, 0.5021], ["N", "4c", 0.0602, 0.2596, 0.2685]], "relaxed_in": "r²SCAN+rVV10", "starting_structure": "a measured one from the Crystallography Open Database"}, "values": {"band_gap_eV": 5.8, "gap_type": "indirect", "valence_top_at": "zone-boundary point k = (0, 0, 0.5)", "conduction_bottom_at": "zone-boundary point k = (0, 0.5, 0.5)", "least_direct_gap_eV": 5.85, "least_direct_gap_at": "zone-boundary point k = (0, 0, 0.5)", "band_gap_with_spin_orbit_eV": 5.8}, "ground_state": {"method": "r²SCAN+rVV10", "program": "dft", "energy_above_hull_meV_per_atom": 162, "band_gap_eV": 4.58, "magnetic_order": "none"}, "notes_on_the_results": {"notes": ["Spin–orbit coupling doesn't change the gap in r²SCAN on this structure, and so is taken not to change HSE06's.", "The remaining notes are on the crystal's structure and ground state.", "Its volume ends 10% smaller and its cell's a ends 8% shorter than in the measured structure from which it began. The calculation leaves out thermal and zero-point expansion."]}, "run_times": {"this_property": ["HSE06 single point with band energies (68 atoms, 12 k-points, bands at 6 k-points): 35 s on 16 vCPUs (Intel Xeon).", "r²SCAN single point, 2 runs (68 atoms): 9 s (24 k-points) and 17 s (72 k-points) on 16 vCPUs (Intel Xeon).", "r²SCAN single point with band energies, 3 runs (68 atoms, 24 k-points): from 11 s (bands at 7 k-points) to 23 s (bands at 44 k-points) on 16 vCPUs (Intel Xeon), summing to 46 s.", "r²SCAN+SOC single point with band energies (68 atoms, 24 k-points, with a search for the band edges over many further k-points): 3.0 min on 16 vCPUs (Intel Xeon).", "Together these used 77 vCPU-minutes.", "Of these, the runs added for a study of the band edges with spin–orbit coupling (methods run: r²SCAN, r²SCAN+SOC) used 68 vCPU-minutes.", "A calculation may also rest on runs that weren't added for it."]}}